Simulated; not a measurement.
{"formula": "YPdSn", "space_group": "P-62m", "property": "optical response and colour of a metal", "method": {"name": "r²SCAN", "program": "dft", "known_error": "In our tests on 21 metals, its reflectance near 633 nm missed the measured one by 4 percentage points in the median, but by 19 to 28 in copper, TiN and AuAl₂, and in an earlier test by 38 in VN."}, "notes": ["The spectrum is that of independent particles, without local fields or spin–orbit coupling. The free electrons' damping isn't calculated, but taken as 0.1 eV. The transitions between bands are smeared by 0.1 eV, and their lifetimes, which would smooth peaks and dips, are left out.", "A reflectance is a flat surface's at normal incidence, and the colour is that of its mirror reflection in daylight. They and ε are means over polarisations. The film is free-standing and has that mean ε, and the sunlight is AM1.5G. The sphere is far smaller than the wavelength, and a value for a range is a mean over photon energy. The dip is the lowest clear local minimum from 390 to 750 nm, and its place is only rough.", "The lowest plasmon is taken as the first energy at which ε₁ rises through zero with an ε₂ under 2, or under 5 if that zero is sharp. The strongest peak of energy loss can lie far higher. Over 8 eV ε₁ often grazes zero, so the plasmon can be many eV wide, and another zero could have counted. Its energy hasn't been tested against measurement."], "caution": "The crystal's structure or ground state is in some doubt; see the notes after the results.", "values": {"unscreened_plasma_energy_of_free_electrons_eV": 3.02, "least_unscreened_plasma_energy_over_polarisations_eV": 2.55, "polarisation_of_plasmon_and_onset": "along c", "lowest_plasmon_eV": 13.84, "interband_onset_eV": null, "reflectance_percent": {"450 nm": 45, "550 nm": 47, "633 nm": 53, "650 nm": 55}, "permittivity_at_633_nm": {"ε1": -0.65, "ε2": 16}, "dip_in_reflectance": {"wavelength_nm": 480, "reflectance_percent": 42}, "interband_ε2": {"0.5 eV": 16, "0.75 eV": 9.2, "1 eV": 22, "1.25 eV": 37, "1.5 eV": 34, "2 eV": 15, "3 eV": 17, "5 eV": 7.2}, "plasmonic_quality_−ε1/ε2_at_633_nm": 0.04, "colour_CIELAB": {"L*": 74, "a*": 4, "b*": 2, "C*": 4}, "sunlight_absorbed_by_an_opaque_piece_percent": 47, "daylight_through_a_10_nm_film_percent": 28, "width_of_hyperbolic_range_eV": 0.0, "absorption_of_a_small_sphere_in_water_um2_per_um3": {"400 to 700 nm": 14, "700 to 1350 nm": 3.3}, "mean_interband_ε2_from_800_to_2500_nm": 24}, "structure": {"cell": {"a": 7.493, "c": 4.02}, "sites": [["Y", "3f", 0.4072, 0, 0], ["Pd", "1a", 0, 0, 0], ["Pd", "2d", "1/3", "2/3", 0.5], ["Sn", "3g", 0.7427, 0, 0.5]], "relaxed_in": "r²SCAN", "starting_structure": "a calculated one from the Materials Cloud three-dimensional crystals database, as copied in the data set Massive Atomic Diversity"}, "ground_state": {"method": "r²SCAN", "program": "dft", "energy_above_hull_meV_per_atom": 5, "magnetic_order": "none"}, "notes_on_the_results": {"notes": ["The free electrons' plasma energy is 3.02 eV (2.6 across c and 3.8 along c). The plasmon is given for light polarised along c, where the crystal conducts best. That polarisation's ε₁ first rises through zero at 0.61 eV, but with an ε₂ of 9.4 that is too damped to count as a plasmon. The lowest zero that is sharp, or has little loss, is the plasmon at 13.84 eV.", "Up to 8 eV, the mean ε₂ of the transitions between bands has local peaks of 39 at 1.4 eV and 17 at 3.0 eV. For light polarised along c, the ε₂ of the transitions between bands is already over 1 at 0.3 eV, the lowest energy that is looked at, so no onset is given. A clear window, in which it stays under 1 just above the plasmon, is looked for only where the plasmon lies under 5 eV.", "At 633 nm, by axis, ε is 1.8 + 19i across c and −5.5 + 11i along c. Depending on the polarisation, it reflects 51% across c and 57% along c, a contrast of 5 points by the unrounded values.", "The absorption of a small sphere of it in water has no strong, clear peak between 0.5 and 5 eV, but rises to 71 μm² per μm³ by 5 eV. The sphere's plasmon needs ε₁ near −3.5 and a small ε₂.", "From 1.31 eV to 2.22 eV, ε₁ is negative for one polarisation and positive for another, and that is the widest of several such stretches. But to count as hyperbolic it has to be larger in size than ε₂ in both, and no such range is 0.05 eV wide. Within that stretch it comes nearest at 1.46 eV, where ε is 16 + 36i across c and −16 + 37i along c.", "The remaining notes are on the crystal's structure and ground state.", "The crystal lies 5 meV per atom above another structure of this formula, one from the Materials Project in space group Pnma."]}, "run_times": {"this_property": ["r²SCAN single point with independent-particle optics (9 atoms, 396 k-points, 86 empty bands): 17 min on 4 vCPUs (AMD EPYC)."]}}